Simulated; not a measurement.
{"formula": "Ca3Ag2Ge", "space_group": "P-3m1", "property": "plasma frequency and Fermi velocity", "method": {"name": "r²SCAN", "program": "The DFT code and BoltzTraP2 26.3.1", "known_error": "In our tests on 28 metals, its plasma frequencies missed the measured ones by 13% in the median and were mostly too high, most of all in the magnets Fe and FeSn, at 1.7 and 2.6 times the measured."}, "notes": ["BoltzTraP2 interpolated the bands from 619 irreducible k-points. The sums over the Fermi surface are at 300 K, without spin–orbit coupling. The plasma frequency is Drude's, unscreened. All electrons are taken to have one mean free path λ, which isn't calculated. Correlations that make electrons heavier are left out."], "structure": {"cell": {"a": 5.15, "c": 12.686}, "sites": [["Ca", "2c", 0, 0, 0.2443], ["Ca", "2d", "1/3", "2/3", 0.0815], ["Ca", "2d", "1/3", "2/3", 0.5881], ["Ag", "1a", 0, 0, 0], ["Ag", "1b", 0, 0, 0.5], ["Ag", "2d", "1/3", "2/3", 0.3366], ["Ge", "2d", "1/3", "2/3", 0.831]], "relaxed_in": "r²SCAN", "starting_structure": "a calculated one from the Alexandria database"}, "values": {"plasma_frequency_eV": 3.38, "rms_fermi_velocity_1e5_m_per_s": 5.74, "resistivity_times_mean_free_path_1e-16_ohm_m2": 27.0, "lowest_plasma_frequency_eV": 3.23, "highest_plasma_frequency_eV": 3.45, "resistivity_times_mean_free_path_along_best_axis_1e-16_ohm_m2": 25.6, "resistivity_times_mean_free_path_along_worst_axis_1e-16_ohm_m2": 30.1}, "ground_state": {"method": "r²SCAN", "program": "dft", "energy_above_hull_meV_per_atom": 49, "magnetic_order": "none"}, "notes_on_the_results": {"notes": ["The plasma frequency is 3.45 eV in the ab plane and 3.23 along c, with a root mean square of 3.38. On their own k-mesh, these sums have 0.32 states per eV and atom at the Fermi level.", "The resistivity times λ is 25.6 × 10⁻¹⁶ Ω m² in the ab plane and 30.1 along c, with a harmonic mean of 27.0."]}, "run_times": {"this_property": ["r²SCAN single point with band energies (12 atoms, 192 k-points, bands at 31 k-points): 22 s on 4 vCPUs (AMD EPYC).", "r²SCAN single point with band energies, 6 runs (12 atoms, 192 k-points): from 14 s (bands at 202 k-points) to 40 s (bands at 320 k-points) on 16 vCPUs (AMD EPYC), summing to 2.8 min.", "BoltzTraP2, band interpolation and Boltzmann transport, 4 runs (12 atoms, 5 bands): from 4 s (31 irreducible k-points) to 8 s (619 irreducible k-points) on 4 vCPUs (AMD EPYC), summing to 22 s.", "Together these used 48 vCPU-minutes."]}}